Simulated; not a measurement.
{"material": "Re on BeTe(110)", "family": "semiconductors under one contact", "design": {"semiconductor": "BeTe", "face": "(110)", "contact": "Re"}, "name": "Re on BeTe(110)", "semiconductor": "BeTe", "semiconductor_face": "(110)", "contact": "Re", "contact_structure": "hcp", "contact_space_group": "P6_3/mmc", "spin": "none, so any magnetic order is left out", "terminating_element": null, "segregated_element": null, "method": "Periodic cells of alternating semiconductor and contact, each with two interfaces and its own orientation of the contact, which takes the strain. The learned potential PET-MAD chose each cell's endings and arrangement. Our DFT code then relaxed all but the semiconductor's middle in r²SCAN (PAW, 480 eV). A barrier joins r²SCAN's Fermi level to the bulk's HSE06 band edges through the electrostatic potential in that middle, with spin–orbit coupling in the valence edge. It and the interface energy are means of the cell's two interfaces. The interface energy is against the bulk semiconductor and the strained contact, whose strain energy is the learned potential's, at the chemical potentials given, which are in the middle of any range that is left free, and against the pure element for any added atoms. That with no reservoir has each cell at the potentials that favour it least, of those that the two crystals allow. A relaxation has settled once its forces are under 0.12 eV/Å and the next step promises under 0.03 eV, or once they are under 0.35 eV/Å and two steps have gained under 0.03 eV.", "check_against_measurements": {"summary": "The calculated electron barriers were compared with 84 published values, for cleanly laid metals and a few silicides on 16 semiconductors, and their difference between two semiconductors under one contact was 0.42 eV off (root mean square), or 0.38 eV without two partly finished cases. Diamond, SiC, GaN and ZnO were then set aside, as their barriers had been 0.6 to 1.2 eV off in separate checks of changing the contact, and on the other eleven it was 0.30 eV off, against 0.58 eV for predicting none, with barriers that were 0.16 eV too low on average, and nearly 0.4 eV on ZnS, ZnTe and CdTe. The difference between two contacts on one III–V crystal was worse than predicting none, and so was that between two nitrides or other such compounds on Si or Ge. On Ge, counting a later comparison, six of the seven contacts that were calculated under 0.35 eV measure 0.49 to 0.60. The ordered alloys, InAs, GaSb, AlSb, AlP, BP, BAs, BeTe, CdSe, the polar faces of CdS, compound contacts on any of these but Si and Ge, hole barriers, interface energies and the effect of changing the face are unchecked.", "properties": {"electron barrier": {"bar": "missed, with an error in a change of 0.42 eV, against a bar of 0.40 and 1.50 for predicting no change, once two partly finished cases are counted", "least_change_taken_as_resolved": "0.45 eV"}}, "failed": {"a barrier's change between two contacts on one III–V crystal": "an error in a change of 0.22 eV, against a bar of 0.40 and 0.17 for predicting no change", "a barrier's change between two nitrides or other such compounds on Si or Ge": "an error in a change of 0.36 eV, against a bar of 0.40 and 0.26 for predicting no change"}}, "notes": ["every interface is clean and at 0 K; the search lets the outer 3 to 4 Å of each crystal mix, which for a reactive metal can take up most or all of the contact, as that may be only 11 Å thick", "the search is short and can miss the lowest arrangement, and the barriers have no image lowering or band bending", "the k-mesh is shifted to leave out the zone's centre, so states at a band's very edge aren't sampled; a negative barrier means that the Fermi level lies in the band, and its size is rough", "VASP supplied the band edges' small steps from the k-mesh to the true extrema, and the spin–orbit shift"], "caution": "Some of these results are doubtful; see the notes after them.", "electron_barrier_eV": 1.38, "hole_barrier_eV": 1.03, "hse06_band_gap_eV": 2.41, "interface_energy_J_per_m2": 1.92, "interface_energy_with_no_reservoir_J_per_m2": 2.3, "values_are": "means over the cells", "cells_without_a_result": 0, "barrier_standard_error_eV": 0.1, "barrier_standard_error_is": "from the 0.14 eV by which such a contact's cells usually scatter", "chemical_potentials_against_the_elements_eV": {"Be": -0.47, "Te": -0.47, "Re": 0.0}, "cells": [{"contact_face": "(0001)", "contact_strains_percent": [-0.0, -6.2], "area_angstrom2": 68.0, "formula": "Be34Re77Te42", "electron_barrier_eV": 1.32, "hole_barrier_eV": 1.09, "interface_energy_J_per_m2": 1.89, "rough_electron_barriers_at_the_semiconductors_upper_and_lower_faces_from_the_field_in_its_middle_eV": [1.41, 1.23], "k_mesh": [4, 4, 1], "largest_force_eV_per_angstrom": 0.127, "relaxation_settled": true, "thickest_mixed_layer_angstrom": 0.0, "contact_atoms": 77, "contact_atoms_over_3.6_angstrom_from_the_semiconductors": 55, "structure_from_the_learned_potential": {"lattice_angstrom": [[4.002, 5.66, 0.0], [-8.005, 5.66, 0.0], [0.731, -0.841, 45.614]], "species": ["Re", "Re", "Re", "Re", "Re", "Re", "Re", "Re", "Re", "Re", "Re", "Re", "Re", "Re", "Re", "Re", "Re", "Re", "Re", "Re", "Re", "Re", "Be", "Te", "Te", "Te", "Te", "Te", "Te", "Te", "Te", "Be", "Be", "Be", "Be", "Be", "Be", "Te", "Te", "Te", "Te", "Te", "Te", "Be", "Be", "Be", "Te", "Te", "Te", "Be", "Be", "Be", "Te", "Te", "Te", "Be", "Be", "Be", "Te", "Te", "Te", "Be", "Be", "Be", "Te", "Te", "Te", "Be", "Be", "Be", "Te", "Te", "Te", "Be", "Be", "Be", "Te", "Te", "Te", "Be", "Be", "Be", "Te", "Te", "Te", "Be", "Be", "Be", "Be", "Be", "Be", "Te", "Te", "Te", "Te", "Te", "Te", "Te", "Re", "Re", "Re", "Re", "Re", "Re", "Re", "Re", "Re", "Re", "Re", "Re", "Re", "Re", "Re", "Re", "Re", "Re", "Re", "Re", "Re", "Re", "Re", "Re", "Re", "Re", "Re", "Re", "Re", "Re", "Re", "Re", "Re", "Re", "Re", "Re", "Re", "Re", "Re", "Re", "Re", "Re", "Re", "Re", "Re", "Re", "Re", "Re", "Re", "Re", "Re", "Re", "Re", "Re", "Re"], "cartesian_positions_angstrom": [[-7.385, 6.401, -18.574], [-2.28, 4.338, -18.576], [-0.501, 8.439, -18.553], [-4.826, 5.379, -18.526], [-1.908, 1.781, -18.52], [-0.083, 5.851, -18.464], [2.426, 4.825, -18.432], [-3.018, 9.454, -18.412], [0.27, 3.312, -18.359], [-2.657, 6.929, -18.346], [-5.187, 7.927, -18.315], [-3.81, 4.164, -16.425], [0.51, 7.291, -16.397], [3.085, 6.228, -16.382], [-6.417, 5.224, -16.377], [-1.654, 5.718, -16.326], [1.222, 2.123, -16.261], [-1.327, 3.17, -16.228], [-4.195, 6.698, -16.116], [-4.542, 9.315, -16.084], [0.861, 4.721, -15.91], [-1.967, 8.317, -15.799], [-2.07, 1.73, -14.519], [-5.046, 4.746, -14.106], [-0.575, 6.684, -13.987], [0.102, 2.955, -13.906], [2.713, 5.205, -13.869], [-3.761, 7.958, -13.841], [-6.0, 7.16, -10.163], [2.007, 7.162, -10.16], [-1.995, 7.162, -10.133], [0.005, 0.39, -9.52], [-4.004, 6.049, -9.515], [0.009, 6.051, -9.514], [-6.002, 8.461, -8.059], [-1.998, 2.803, -8.057], [-1.999, 8.472, -8.046], [-4.002, 9.887, -8.003], [0.004, 4.225, -8.003], [-3.996, 4.227, -8.0], [-2.001, 7.075, -6.004], [-6.004, 7.075, -6.004], [-2.001, 1.415, -6.004], [-4.002, 5.66, -6.004], [-8.005, 5.66, -6.004], [0.0, 5.66, -6.004], [-4.002, 4.245, -4.002], [-4.002, 9.905, -4.002], [0.0, 4.245, -4.002], [-2.001, 8.49, -4.002], [-6.004, 8.49, -4.002], [-2.001, 2.83, -4.002], [-2.001, 7.075, -2.001], [-6.004, 7.075, -2.001], [-2.001, 1.415, -2.001], [-4.002, 5.66, -2.001], [-8.005, 5.66, -2.001], [0.0, 5.66, -2.001], [-4.002, 4.245, 0.0], [-4.002, 9.905, 0.0], [0.0, 4.245, 0.0], [-2.001, 8.49, 0.0], [-6.004, 8.49, 0.0], [-2.001, 2.83, 0.0], [-2.001, 7.075, 2.001], [-6.004, 7.075, 2.001], [-2.001, 1.415, 2.001], [-4.002, 5.66, 2.001], [-8.005, 5.66, 2.001], [0.0, 5.66, 2.001], [-4.002, 4.245, 4.002], [-4.002, 9.905, 4.002], [0.0, 4.245, 4.002], [-2.001, 8.49, 4.002], [-6.004, 8.49, 4.002], [-2.001, 2.83, 4.002], [-2.001, 7.075, 6.004], [-6.004, 7.075, 6.004], [-2.001, 1.415, 6.004], [-4.002, 5.66, 6.004], [-8.005, 5.66, 6.004], [0.0, 5.66, 6.004], [-0.001, 4.224, 8.0], [-4.007, 4.228, 8.005], [-4.002, 9.885, 8.002], [-2.005, 2.81, 8.049], [-2.005, 8.464, 8.055], [-6.006, 8.464, 8.058], [-0.006, 6.048, 9.515], [0.002, 0.378, 9.525], [-4.005, 6.042, 9.533], [2.002, 7.16, 10.138], [-2.004, 7.163, 10.15], [-6.006, 7.161, 10.161], [-0.101, 3.469, 13.522], [-4.224, 4.895, 13.541], [-4.482, 9.677, 13.606], [0.046, 7.049, 13.695], [-3.124, 3.339, 15.581], [1.642, 3.845, 15.593], [-0.9, 4.95, 15.668], [-5.715, 4.389, 15.721], [-4.182, 11.124, 15.834], [-3.452, 5.978, 15.823], [-0.527, 2.289, 15.836], [-3.798, 8.468, 15.864], [1.325, 6.432, 15.943], [-1.308, 7.484, 15.971], [-5.983, 6.951, 15.978], [-4.116, 4.519, 17.863], [-1.583, 3.508, 17.87], [0.612, 5.033, 17.96], [-4.85, 9.675, 17.979], [0.986, 2.502, 18.017], [-6.651, 5.547, 18.042], [0.281, 7.638, 18.076], [-4.455, 7.092, 18.112], [-1.914, 6.051, 18.098], [-2.301, 8.66, 18.124], [-1.166, 0.929, 18.163], [-6.047, 6.948, 20.31], [1.628, 3.868, 20.33], [-0.918, 4.87, 20.3], [-3.486, 5.899, 20.311], [-4.194, 11.045, 20.341], [1.231, 6.421, 20.302], [-1.299, 7.456, 20.322], [-3.85, 8.491, 20.328], [-0.574, 2.334, 20.314], [-3.108, 3.359, 20.316], [-5.644, 4.381, 20.347], [0.993, 2.469, 22.561], [0.621, 5.041, 22.604], [-1.923, 6.064, 22.559], [-4.465, 7.098, 22.579], [-1.197, 0.925, 22.555], [0.266, 7.618, 22.57], [-2.294, 8.646, 22.585], [-4.833, 9.666, 22.63], [-1.557, 3.504, 22.616], [-4.109, 4.53, 22.622], [-6.65, 5.564, 22.622], [-6.014, 6.96, 24.882], [1.608, 3.848, 24.854], [-0.936, 4.912, 24.891], [-3.476, 5.93, 24.874], [-4.218, 11.045, 24.853], [1.26, 6.424, 24.858], [-1.305, 7.454, 24.809], [-3.838, 8.479, 24.921], [-0.547, 2.31, 24.815], [-3.115, 3.336, 24.842], [-5.667, 4.352, 24.865]]}, "structure_relaxed_in_r2scan": {"lattice_angstrom": [[4.002, 5.66, 0.0], [-8.005, 5.66, 0.0], [0.671, -0.739, 45.663]], "species": ["Re", "Re", "Re", "Re", "Re", "Re", "Re", "Re", "Re", "Re", "Re", "Re", "Re", "Re", "Re", "Re", "Re", "Re", "Re", "Re", "Re", "Re", "Be", "Te", "Te", "Te", "Te", "Te", "Te", "Te", "Te", "Be", "Be", "Be", "Be", "Be", "Be", "Te", "Te", "Te", "Te", "Te", "Te", "Be", "Be", "Be", "Te", "Te", "Te", "Be", "Be", "Be", "Te", "Te", "Te", "Be", "Be", "Be", "Te", "Te", "Te", "Be", "Be", "Be", "Te", "Te", "Te", "Be", "Be", "Be", "Te", "Te", "Te", "Be", "Be", "Be", "Te", "Te", "Te", "Be", "Be", "Be", "Te", "Te", "Te", "Be", "Be", "Be", "Be", "Be", "Be", "Te", "Te", "Te", "Te", "Te", "Te", "Te", "Re", "Re", "Re", "Re", "Re", "Re", "Re", "Re", "Re", "Re", "Re", "Re", "Re", "Re", "Re", "Re", "Re", "Re", "Re", "Re", "Re", "Re", "Re", "Re", "Re", "Re", "Re", "Re", "Re", "Re", "Re", "Re", "Re", "Re", "Re", "Re", "Re", "Re", "Re", "Re", "Re", "Re", "Re", "Re", "Re", "Re", "Re", "Re", "Re", "Re", "Re", "Re", "Re", "Re", "Re"], "cartesian_positions_angstrom": [[-7.243, 6.32, -18.59], [-2.191, 4.286, -18.627], [-0.37, 8.384, -18.506], [-4.711, 5.288, -18.527], [-1.763, 1.729, -18.516], [0.083, 5.766, -18.522], [2.56, 4.781, -18.431], [-2.878, 9.402, -18.366], [0.388, 3.265, -18.397], [-2.518, 6.891, -18.464], [-5.083, 7.878, -18.482], [-3.635, 4.143, -16.354], [0.658, 7.215, -16.443], [3.274, 6.153, -16.392], [-6.215, 5.134, -16.319], [-1.514, 5.701, -16.428], [1.362, 2.104, -16.318], [-1.173, 3.125, -16.295], [-4.074, 6.7, -16.363], [-4.439, 9.262, -16.166], [0.969, 4.693, -15.716], [-1.838, 8.206, -15.693], [-1.935, 1.652, -14.508], [-4.894, 4.496, -14.011], [-0.303, 6.59, -13.941], [0.197, 2.836, -13.903], [2.963, 5.129, -13.838], [-3.8, 7.759, -13.916], [-6.012, 7.153, -10.142], [1.987, 7.16, -10.138], [-2.012, 7.164, -10.127], [-0.012, 0.368, -9.53], [-4.013, 6.025, -9.528], [-0.011, 6.03, -9.522], [-6.015, 8.456, -8.053], [-2.004, 2.797, -8.049], [-2.007, 8.468, -8.042], [-4.015, 9.875, -7.993], [-0.008, 4.217, -7.991], [-4.0, 4.214, -7.99], [-2.001, 7.075, -6.004], [-6.004, 7.075, -6.004], [-2.001, 1.415, -6.004], [-4.002, 5.66, -6.004], [-8.005, 5.66, -6.004], [0.0, 5.66, -6.004], [-4.002, 4.245, -4.002], [-4.002, 9.905, -4.002], [0.0, 4.245, -4.002], [-2.001, 8.49, -4.002], [-6.004, 8.49, -4.002], [-2.001, 2.83, -4.002], [-2.001, 7.075, -2.001], [-6.004, 7.075, -2.001], [-2.001, 1.415, -2.001], [-4.002, 5.66, -2.001], [-8.005, 5.66, -2.001], [0.0, 5.66, -2.001], [-4.002, 4.245, 0.0], [-4.002, 9.905, 0.0], [0.0, 4.245, 0.0], [-2.001, 8.49, 0.0], [-6.004, 8.49, 0.0], [-2.001, 2.83, 0.0], [-2.001, 7.075, 2.001], [-6.004, 7.075, 2.001], [-2.001, 1.415, 2.001], [-4.002, 5.66, 2.001], [-8.005, 5.66, 2.001], [0.0, 5.66, 2.001], [-4.002, 4.245, 4.002], [-4.002, 9.905, 4.002], [0.0, 4.245, 4.002], [-2.001, 8.49, 4.002], [-6.004, 8.49, 4.002], [-2.001, 2.83, 4.002], [-2.001, 7.075, 6.004], [-6.004, 7.075, 6.004], [-2.001, 1.415, 6.004], [-4.002, 5.66, 6.004], [-8.005, 5.66, 6.004], [0.0, 5.66, 6.004], [0.005, 4.221, 7.994], [-4.006, 4.227, 8.0], [-4.002, 9.88, 7.996], [-2.002, 2.813, 8.039], [-2.002, 8.463, 8.05], [-6.002, 8.46, 8.058], [-0.012, 6.037, 9.526], [0.001, 0.366, 9.538], [-4.014, 6.028, 9.556], [2.0, 7.163, 10.112], [-2.012, 7.168, 10.136], [-6.015, 7.169, 10.151], [-0.165, 3.483, 13.459], [-4.193, 5.041, 13.485], [-4.352, 9.736, 13.486], [0.133, 7.097, 13.62], [-3.042, 3.388, 15.471], [1.675, 3.905, 15.396], [-0.867, 5.003, 15.718], [-5.626, 4.453, 15.716], [-4.12, 11.176, 15.762], [-3.392, 6.017, 15.841], [-0.485, 2.326, 15.836], [-3.717, 8.52, 15.811], [1.398, 6.425, 15.892], [-1.21, 7.526, 15.913], [-5.908, 7.039, 15.923], [-4.043, 4.563, 17.831], [-1.524, 3.539, 17.83], [0.69, 5.061, 17.948], [-4.768, 9.736, 17.834], [1.075, 2.555, 17.969], [-6.565, 5.593, 17.958], [0.359, 7.684, 17.959], [-4.377, 7.132, 18.108], [-1.835, 6.098, 18.072], [-2.247, 8.697, 18.092], [-1.093, 0.964, 18.176], [-5.973, 6.998, 20.31], [1.713, 3.92, 20.36], [-0.852, 4.92, 20.272], [-3.398, 5.962, 20.321], [-4.119, 11.098, 20.336], [1.305, 6.48, 20.267], [-1.217, 7.528, 20.329], [-3.801, 8.555, 20.302], [-0.508, 2.402, 20.301], [-3.04, 3.402, 20.316], [-5.566, 4.444, 20.284], [1.04, 2.504, 22.523], [0.694, 5.092, 22.578], [-1.858, 6.104, 22.552], [-4.408, 7.146, 22.6], [-1.134, 0.971, 22.532], [0.336, 7.656, 22.594], [-2.233, 8.694, 22.512], [-4.76, 9.716, 22.638], [-1.497, 3.554, 22.644], [-4.05, 4.576, 22.566], [-6.577, 5.604, 22.658], [-5.946, 7.014, 24.892], [1.688, 3.904, 24.745], [-0.858, 4.962, 24.898], [-3.41, 5.97, 24.853], [-4.159, 11.118, 24.878], [1.322, 6.485, 24.911], [-1.237, 7.52, 24.736], [-3.738, 8.551, 24.949], [-0.46, 2.364, 24.841], [-3.039, 3.39, 24.826], [-5.579, 4.413, 24.857]]}}, {"contact_face": "(0001)", "contact_strains_percent": [-0.0, -6.2], "area_angstrom2": 68.0, "formula": "Be35Re65Te41", "electron_barrier_eV": 1.44, "hole_barrier_eV": 0.97, "interface_energy_J_per_m2": 1.95, "rough_electron_barriers_at_the_semiconductors_upper_and_lower_faces_from_the_field_in_its_middle_eV": [1.34, 1.54], "k_mesh": [4, 4, 1], "largest_force_eV_per_angstrom": 0.064, "relaxation_settled": true, "thickest_mixed_layer_angstrom": 0.3, "contact_atoms": 65, "contact_atoms_over_3.6_angstrom_from_the_semiconductors": 41, "structure_from_the_learned_potential": {"lattice_angstrom": [[4.002, 5.66, 0.0], [-8.005, 5.66, 0.0], [5.552, -0.598, 43.15]], "species": ["Re", "Re", "Re", "Re", "Re", "Re", "Re", "Re", "Re", "Re", "Re", "Re", "Re", "Re", "Re", "Re", "Re", "Re", "Re", "Re", "Re", "Re", "Te", "Te", "Te", "Te", "Te", "Te", "Te", "Be", "Be", "Be", "Be", "Be", "Be", "Te", "Te", "Te", "Te", "Te", "Te", "Be", "Be", "Be", "Te", "Te", "Te", "Be", "Be", "Be", "Te", "Te", "Te", "Be", "Be", "Be", "Te", "Te", "Te", "Be", "Be", "Be", "Te", "Te", "Te", "Be", "Be", "Be", "Te", "Te", "Te", "Be", "Be", "Be", "Te", "Te", "Te", "Be", "Be", "Be", "Te", "Te", "Te", "Be", "Be", "Be", "Be", "Be", "Be", "Te", "Te", "Te", "Te", "Te", "Te", "Te", "Be", "Re", "Re", "Re", "Re", "Re", "Re", "Re", "Re", "Re", "Re", "Be", "Re", "Re", "Re", "Re", "Re", "Re", "Re", "Re", "Re", "Re", "Re", "Re", "Re", "Re", "Re", "Re", "Re", "Re", "Re", "Re", "Re", "Re", "Re", "Re", "Re", "Re", "Re", "Re", "Re", "Re", "Re", "Re", "Re"], "cartesian_positions_angstrom": [[-5.596, 7.548, -18.273], [-1.942, 3.419, -18.234], [-0.508, 8.564, -18.212], [1.31, 6.519, -18.184], [-3.767, 5.488, -18.164], [0.583, 3.938, -18.137], [-4.844, 10.12, -18.133], [-6.333, 4.961, -18.093], [-0.132, 1.35, -18.1], [-1.23, 5.989, -18.023], [-3.04, 8.046, -18.037], [-5.244, 6.048, -16.006], [-3.382, 3.928, -16.012], [1.676, 5.009, -15.974], [-4.534, 8.6, -15.957], [1.025, 2.424, -15.965], [-1.606, 1.948, -15.941], [-0.114, 7.065, -15.885], [-0.847, 4.451, -15.867], [-1.906, 9.111, -15.83], [-2.662, 6.552, -15.836], [-3.775, 11.146, -15.691], [-3.997, 5.269, -13.764], [-0.159, 1.68, -13.71], [0.289, 5.578, -13.675], [-3.47, 9.324, -13.642], [-2.002, 7.159, -10.157], [-5.998, 7.164, -10.153], [2.001, 7.166, -10.134], [-4.001, 6.042, -9.534], [-0.004, 6.044, -9.532], [0.002, 0.393, -9.522], [-2.001, 8.461, -8.062], [-6.002, 8.464, -8.059], [-2.002, 2.807, -8.051], [-0.0, 4.228, -8.0], [-4.002, 4.227, -8.001], [-4.0, 9.888, -8.002], [-2.001, 7.075, -6.004], [-6.004, 7.075, -6.004], [-2.001, 1.415, -6.004], [-4.002, 5.66, -6.004], [-8.005, 5.66, -6.004], [0.0, 5.66, -6.004], [-4.002, 4.245, -4.002], [-4.002, 9.905, -4.002], [0.0, 4.245, -4.002], [-2.001, 8.49, -4.002], [-6.004, 8.49, -4.002], [-2.001, 2.83, -4.002], [-2.001, 7.075, -2.001], [-6.004, 7.075, -2.001], [-2.001, 1.415, -2.001], [-4.002, 5.66, -2.001], [-8.005, 5.66, -2.001], [0.0, 5.66, -2.001], [-4.002, 4.245, 0.0], [-4.002, 9.905, 0.0], [0.0, 4.245, 0.0], [-2.001, 8.49, 0.0], [-6.004, 8.49, 0.0], [-2.001, 2.83, 0.0], [-2.001, 7.075, 2.001], [-6.004, 7.075, 2.001], [-2.001, 1.415, 2.001], [-4.002, 5.66, 2.001], [-8.005, 5.66, 2.001], [0.0, 5.66, 2.001], [-4.002, 4.245, 4.002], [-4.002, 9.905, 4.002], [0.0, 4.245, 4.002], [-2.001, 8.49, 4.002], [-6.004, 8.49, 4.002], [-2.001, 2.83, 4.002], [-2.001, 7.075, 6.004], [-6.004, 7.075, 6.004], [-2.001, 1.415, 6.004], [-4.002, 5.66, 6.004], [-8.005, 5.66, 6.004], [0.0, 5.66, 6.004], [-4.006, 4.224, 8.001], [-0.004, 4.224, 8.004], [-4.009, 9.894, 8.008], [-2.01, 8.473, 8.04], [-6.009, 8.466, 8.06], [-2.006, 2.8, 8.06], [-0.001, 6.049, 9.515], [-4.011, 6.041, 9.519], [-0.015, 0.39, 9.533], [-2.01, 7.165, 10.121], [-6.007, 7.156, 10.164], [1.991, 7.169, 10.165], [-3.541, 5.701, 13.642], [0.502, 3.758, 13.683], [-0.356, 8.033, 13.682], [-3.714, 9.575, 13.705], [-5.557, 7.813, 14.152], [-3.308, 3.85, 15.701], [-1.909, 8.975, 15.732], [-5.156, 5.944, 15.795], [1.736, 4.924, 15.883], [0.914, 2.274, 15.96], [-3.755, 11.109, 15.994], [0.052, 6.899, 16.026], [-0.847, 4.206, 16.049], [-2.55, 6.433, 16.067], [-4.426, 8.475, 16.108], [-1.503, 1.702, 16.119], [-4.755, 4.379, 17.904], [-2.912, 2.36, 18.125], [2.11, 3.374, 18.137], [-4.052, 6.934, 18.162], [0.331, 5.402, 18.165], [-3.285, 9.531, 18.194], [-1.468, 7.513, 18.187], [-0.408, 2.81, 18.223], [-6.567, 6.44, 18.227], [2.87, 5.931, 18.228], [-2.241, 4.921, 18.245], [-3.341, 3.85, 20.439], [-0.027, 6.936, 20.423], [-0.772, 4.362, 20.451], [-5.126, 5.896, 20.474], [-1.846, 9.02, 20.441], [-2.582, 6.442, 20.431], [1.052, 2.308, 20.472], [-3.687, 11.056, 20.423], [-4.408, 8.48, 20.426], [-1.5, 1.789, 20.5], [1.777, 4.879, 20.471], [-2.219, 4.909, 22.687], [-2.936, 2.338, 22.728], [0.328, 5.403, 22.732], [-4.034, 6.957, 22.723], [-4.755, 4.377, 22.776], [-1.5, 7.477, 22.697], [2.151, 3.355, 22.723], [-6.59, 6.433, 22.722], [-3.302, 9.542, 22.688], [-0.409, 2.85, 22.748], [2.887, 5.933, 22.742]]}, "structure_relaxed_in_r2scan": {"lattice_angstrom": [[4.002, 5.66, 0.0], [-8.005, 5.66, 0.0], [5.546, -0.546, 43.233]], "species": ["Re", "Re", "Re", "Re", "Re", "Re", "Re", "Re", "Re", "Re", "Re", "Re", "Re", "Re", "Re", "Re", "Re", "Re", "Re", "Re", "Re", "Re", "Te", "Te", "Te", "Te", "Te", "Te", "Te", "Be", "Be", "Be", "Be", "Be", "Be", "Te", "Te", "Te", "Te", "Te", "Te", "Be", "Be", "Be", "Te", "Te", "Te", "Be", "Be", "Be", "Te", "Te", "Te", "Be", "Be", "Be", "Te", "Te", "Te", "Be", "Be", "Be", "Te", "Te", "Te", "Be", "Be", "Be", "Te", "Te", "Te", "Be", "Be", "Be", "Te", "Te", "Te", "Be", "Be", "Be", "Te", "Te", "Te", "Be", "Be", "Be", "Be", "Be", "Be", "Te", "Te", "Te", "Te", "Te", "Te", "Te", "Be", "Re", "Re", "Re", "Re", "Re", "Re", "Re", "Re", "Re", "Re", "Be", "Re", "Re", "Re", "Re", "Re", "Re", "Re", "Re", "Re", "Re", "Re", "Re", "Re", "Re", "Re", "Re", "Re", "Re", "Re", "Re", "Re", "Re", "Re", "Re", "Re", "Re", "Re", "Re", "Re", "Re", "Re", "Re", "Re"], "cartesian_positions_angstrom": [[-5.59, 7.518, -18.371], [-1.954, 3.38, -18.326], [-0.492, 8.541, -18.309], [1.298, 6.492, -18.24], [-3.778, 5.461, -18.174], [0.582, 3.91, -18.169], [-4.838, 10.108, -18.176], [-6.342, 4.937, -18.197], [-0.121, 1.341, -18.109], [-1.226, 5.953, -18.123], [-3.046, 8.022, -18.154], [-5.264, 6.01, -16.064], [-3.398, 3.909, -16.04], [1.682, 5.022, -16.027], [-4.549, 8.575, -16.059], [1.026, 2.391, -16.017], [-1.601, 1.945, -16.051], [-0.135, 7.049, -15.961], [-0.848, 4.443, -16.005], [-1.926, 9.053, -16.015], [-2.67, 6.537, -15.961], [-3.764, 11.108, -15.735], [-3.896, 5.325, -13.806], [-0.167, 1.631, -13.745], [0.224, 5.589, -13.747], [-3.453, 9.304, -13.726], [-2.002, 7.159, -10.141], [-6.0, 7.168, -10.145], [2.001, 7.164, -10.116], [-4.004, 6.033, -9.538], [-0.003, 6.032, -9.532], [0.006, 0.377, -9.532], [-2.001, 8.462, -8.056], [-6.001, 8.463, -8.054], [-2.003, 2.809, -8.042], [0.003, 4.222, -7.994], [-4.004, 4.226, -7.993], [-4.001, 9.884, -7.996], [-2.001, 7.075, -6.004], [-6.004, 7.075, -6.004], [-2.001, 1.415, -6.004], [-4.002, 5.66, -6.004], [-8.005, 5.66, -6.004], [0.0, 5.66, -6.004], [-4.002, 4.245, -4.002], [-4.002, 9.905, -4.002], [0.0, 4.245, -4.002], [-2.001, 8.49, -4.002], [-6.004, 8.49, -4.002], [-2.001, 2.83, -4.002], [-2.001, 7.075, -2.001], [-6.004, 7.075, -2.001], [-2.001, 1.415, -2.001], [-4.002, 5.66, -2.001], [-8.005, 5.66, -2.001], [0.0, 5.66, -2.001], [-4.002, 4.245, 0.0], [-4.002, 9.905, 0.0], [0.0, 4.245, 0.0], [-2.001, 8.49, 0.0], [-6.004, 8.49, 0.0], [-2.001, 2.83, 0.0], [-2.001, 7.075, 2.001], [-6.004, 7.075, 2.001], [-2.001, 1.415, 2.001], [-4.002, 5.66, 2.001], [-8.005, 5.66, 2.001], [0.0, 5.66, 2.001], [-4.002, 4.245, 4.002], [-4.002, 9.905, 4.002], [0.0, 4.245, 4.002], [-2.001, 8.49, 4.002], [-6.004, 8.49, 4.002], [-2.001, 2.83, 4.002], [-2.001, 7.075, 6.004], [-6.004, 7.075, 6.004], [-2.001, 1.415, 6.004], [-4.002, 5.66, 6.004], [-8.005, 5.66, 6.004], [0.0, 5.66, 6.004], [-3.999, 4.205, 7.984], [0.004, 4.213, 7.996], [-4.011, 9.878, 7.994], [-2.006, 8.464, 8.036], [-6.006, 8.451, 8.062], [-1.996, 2.789, 8.06], [0.002, 6.022, 9.532], [-4.012, 6.002, 9.532], [0.002, 0.353, 9.55], [-2.014, 7.146, 10.099], [-6.0, 7.143, 10.157], [2.005, 7.141, 10.153], [-3.592, 5.714, 13.615], [0.46, 3.823, 13.644], [-0.302, 8.008, 13.646], [-3.686, 9.726, 13.623], [-5.605, 8.002, 14.105], [-3.301, 3.885, 15.68], [-1.896, 9.015, 15.682], [-5.191, 6.011, 15.774], [1.745, 4.932, 15.903], [0.911, 2.297, 15.948], [-3.784, 11.135, 15.949], [0.061, 6.947, 16.029], [-0.848, 4.247, 16.012], [-2.546, 6.46, 16.021], [-4.367, 8.483, 16.027], [-1.504, 1.74, 16.028], [-4.744, 4.423, 17.832], [-2.915, 2.399, 18.101], [2.121, 3.412, 18.078], [-4.064, 6.982, 18.101], [0.323, 5.44, 18.161], [-3.285, 9.563, 18.122], [-1.474, 7.566, 18.144], [-0.419, 2.85, 18.155], [-6.552, 6.472, 18.245], [2.88, 5.975, 18.197], [-2.239, 4.992, 18.211], [-3.377, 3.864, 20.412], [-0.043, 6.932, 20.445], [-0.791, 4.355, 20.458], [-5.124, 5.902, 20.456], [-1.865, 9.038, 20.473], [-2.594, 6.46, 20.401], [1.035, 2.328, 20.44], [-3.71, 11.058, 20.4], [-4.427, 8.491, 20.435], [-1.52, 1.8, 20.522], [1.752, 4.902, 20.432], [-2.247, 4.953, 22.613], [-2.939, 2.378, 22.688], [0.316, 5.434, 22.706], [-4.028, 6.987, 22.722], [-4.757, 4.42, 22.799], [-1.507, 7.522, 22.672], [2.156, 3.395, 22.681], [-6.581, 6.473, 22.638], [-3.307, 9.582, 22.662], [-0.398, 2.874, 22.763], [2.87, 5.953, 22.704]]}}], "notes_on_the_results": {"notes": ["in cells 1 and 2 the two interfaces together are rich in the semiconductor's anions, as the search could choose among a face's endings and add atoms; a real contact with fewer to draw on could have another barrier", "the search could add or remove atoms at the chemical potentials given, as if from a reservoir, and the interface energy includes what that gained; had the two crystals been their only source, with pure elements left over, the same cells would give 2.30 J/m², or less if those elements reacted in turn"]}, "run_times": ["structure search with the learned potential PET-MAD, 3 runs (141 to 206 atoms): 676 to 905 s each on 16 vCPUs (AMD EPYC).", "r²SCAN relaxation in our DFT code, 2 runs (141 to 153 atoms): 482 to 812 s each on 16 vCPUs (Intel Xeon).", "r²SCAN single point in our DFT code (153 atoms): 253 s on 60 vCPUs (AMD EPYC).", "r²SCAN single point in our DFT code (141 atoms): 319 s on 16 vCPUs (AMD EPYC)."]}